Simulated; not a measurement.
{"formula": "C11H9F2N5OS", "space_group": "P-1", "property": "relaxed structure and formation energy", "method": {"name": "r²SCAN+rVV10", "program": "dft", "known_error": "On molecular and organic crystals with hydrogen in our tests, none with a Hubbard U, it put 14 formation energies 0.1 eV per atom below their measured enthalpies, and made volumes 5% too small, on average. Its competing phases and elements may have used any of our builds. Put on one zero, their energies agreed within 0.13 meV per atom in nine of ten, but about one magnetic run in fifty ended in another state."}, "notes": ["The hull is built from a list of measured and predicted phases of these elements, in the same method. Most of those were relaxed by a learned potential and then loosely by DFT, which in a few left the potential's cell as it was.", "The formation energy leaves out zero-point energy, which matters with so much hydrogen, and in our tests those of compounds rich in N–H bonds lay 0.06 to 0.19 eV per atom below their measured enthalpies.", "The cohesive energy is relative to free atoms, and not to free molecules.", "An organic compound can lie far above the hull and still keep, since its bonds change only over high barriers.", "The groups are judged by their atoms' distances, and leave out bonds to metals.", "A label such as C1 counts that element's sites, in the structure's order.", "The formation energy is relative to graphite, H₂ molecules, O₂ molecules, N₂ molecules, orthorhombic S₈ and F₂ molecules.", "Our list of phases has no other structure of this formula, so none was compared."], "caution": "Some of these results are doubtful; see the notes after them.", "structure": {"cell": {"a": 7.837, "b": 8.25, "c": 9.718, "alpha": 103.53, "beta": 98.15, "gamma": 100}, "sites": [["C", "2i", 0.0129, 0.0859, 0.2527], ["C", "2i", 0.0614, 0.0856, 0.7427], ["C", "2i", 0.0777, 0.75, 0.9208], ["C", "2i", 0.1933, 0.642, 0.4966], ["C", "2i", 0.2086, 0.1504, 0.861], ["C", "2i", 0.239, 0.818, 0.5158], ["C", "2i", 0.2945, 0.5637, 0.5786], ["C", "2i", 0.3269, 0.3205, 0.8995], ["C", "2i", 0.3852, 0.9125, 0.6209], ["C", "2i", 0.4391, 0.6643, 0.6803], ["C", "2i", 0.486, 0.8401, 0.7072], ["H", "2i", 0.0839, 0.4839, 0.1154], ["H", "2i", 0.0802, 0.5683, 0.4153], ["H", "2i", 0.1443, 0.3595, 0.2311], ["H", "2i", 0.2027, 0.0284, 0.4378], ["H", "2i", 0.2528, 0.4216, 0.9211], ["H", "2i", 0.2631, 0.4267, 0.5625], ["H", "2i", 0.3919, 0.3368, 0.8101], ["H", "2i", 0.4271, 0.3353, 0.9937], ["H", "2i", 0.4047, 0.0827, 0.2087], ["O", "2i", 0.1401, 0.1905, 0.3357], ["N", "2i", 0.003, 0.8272, 0.3417], ["N", "2i", 0.0566, 0.3774, 0.1516], ["N", "2i", 0.0928, 0.893, 0.8669], ["N", "2i", 0.1489, 0.904, 0.4329], ["N", "2i", 0.2258, 0.0391, 0.9349], ["S", "2i", 0.2203, 0.7442, 0.0638], ["F", "2i", 0.4294, 0.0818, 0.6345], ["F", "2i", 0.4583, 0.4129, 0.2447]], "relaxed_in": "r²SCAN+rVV10", "before_relaxation": {"source": "a measured one from the Crystallography Open Database", "space_group": "P-1", "cell": {"a": 7.9, "b": 8.24, "c": 10.138, "alpha": 103.41, "beta": 99.86, "gamma": 99.37}, "sites": [["C", "2i", 0.0179, 0.0916, 0.2536], ["C", "2i", 0.0559, 0.0809, 0.7421], ["C", "2i", 0.0715, 0.7476, 0.9196], ["C", "2i", 0.1936, 0.6489, 0.4982], ["C", "2i", 0.2026, 0.1468, 0.8601], ["C", "2i", 0.2406, 0.8245, 0.518], ["C", "2i", 0.2907, 0.5692, 0.5813], ["C", "2i", 0.3213, 0.3179, 0.8992], ["C", "2i", 0.3845, 0.9172, 0.6237], ["C", "2i", 0.4325, 0.668, 0.6837], ["C", "2i", 0.4817, 0.8436, 0.7103], ["H", "2i", 0.078, 0.468, 0.122], ["H", "2i", 0.0949, 0.5835, 0.4278], ["H", "2i", 0.138, 0.374, 0.2237], ["H", "2i", 0.198, 0.018, 0.4431], ["H", "2i", 0.2529, 0.4064, 0.9184], ["H", "2i", 0.2603, 0.4493, 0.5681], ["H", "2i", 0.3783, 0.3311, 0.8227], ["H", "2i", 0.411, 0.3292, 0.9825], ["H", "2i", 0.4232, 0.0907, 0.2161], ["O", "2i", 0.144, 0.1965, 0.3353], ["N", "2i", 0.008, 0.8332, 0.3415], ["N", "2i", 0.0615, 0.3812, 0.1523], ["N", "2i", 0.0867, 0.8893, 0.8645], ["N", "2i", 0.1528, 0.9126, 0.435], ["N", "2i", 0.2202, 0.0367, 0.9328], ["S", "2i", 0.2106, 0.7461, 0.0622], ["F", "2i", 0.4302, 0.0874, 0.6382], ["F", "2i", 0.4689, 0.4106, 0.2387]]}}, "values": {"formation_energy_eV_per_atom": -0.179, "energy_above_hull_meV_per_atom": 320, "cohesive_energy_eV_per_atom": 4.92, "band_gap_eV": 1.83, "gap_is_direct": true, "least_direct_gap_eV": 1.83, "density_g_per_cm3": 1.67, "volume_Å3_per_atom": 10.18, "magnetic_order": "none", "covalent_groups_of_non_metals_per_formula_unit": {"C11H9F2N5OS": 1}, "dimensions_of_bonding": 0, "is_polar": false, "nearest_neighbours_Å": {"H–N": 1.02, "C–H": 1.08, "C–O": 1.24, "C–N": 1.3, "N–N": 1.3, "C–F": 1.35, "C–S": 1.67}, "neighbours": {"C1": "1 O at 1.24 Å, 1 N at 1.39 Å and 1 C at 1.45 Å", "C2, C5 and C6": "1 N at 1.30 to 1.39 Å and 2 C at 1.39 to 1.47 Å", "C3": "2 N at 1.33 and 1.39 Å (114° apart) and 1 S at 1.67 Å", "C4, C7 and C11": "1 H at 1.08 Å and 2 C at 1.38 to 1.39 Å (C–C–C 116 to 120°)", "C8": "3 H at 1.09 Å and 1 C at 1.47 Å", "C9 and C10": "1 F at 1.35 Å and 2 C at 1.38 to 1.40 Å", "H1": "1 N at 1.02 Å, facing 1 S at 2.42 Å (N–H···S 166°)", "H2, H5, H6, H7, H8 and H9": "1 C at 1.08 to 1.09 Å", "H3 and H4": "1 N at 1.02 to 1.03 Å, facing 1 O at 1.91 to 1.93 Å (N–H···O 133 to 135°)", "O": "1 C at 1.24 Å", "N1 and N5": "1 N at 1.30 to 1.40 Å and 1 C at 1.30 to 1.32 Å (N–N–C 107 to 117°)", "N2": "2 H at 1.02 Å (120° apart) and 1 C at 1.33 Å", "N3": "2 C at 1.39 Å and 1 N at 1.40 Å", "N4": "1 H at 1.03 Å, 1 N at 1.30 Å and 1 C at 1.39 Å (N–N–C 121°)", "S": "1 C at 1.67 Å", "F1 and F2": "1 C at 1.35 Å"}, "lowest_mixture_of_other_formulas": [{"formula": "NH4F", "space_group": "P-43m", "share_of_atoms": 0.414, "formation_energy_eV_per_atom": -0.962, "structure_is_from": "our own calculations"}, {"formula": "C", "share_of_atoms": 0.345}, {"formula": "C3H3O3N3", "space_group": "C2/c", "share_of_atoms": 0.138, "formation_energy_eV_per_atom": -0.711, "structure_is_from": "the Materials Project"}, {"formula": "N2", "space_group": "P4_2/mnm", "share_of_atoms": 0.069, "formation_energy_eV_per_atom": -0.047, "structure_is_from": "the Materials Project"}, {"formula": "S", "share_of_atoms": 0.035}], "energy_above_that_mixture_meV_per_atom": 320}, "measured": ["Measured at 100 K: a = 7.900 Å, b = 8.240 Å, c = 10.138 Å, α = 103.41°, β = 99.86° and γ = 99.37° (Fun et al., Acta Crystallographica E, 2011; COD 2232358). The relaxed volume is 4.5% smaller. In the measured cell, the relaxed fractional coordinates put every atom but H within 0.12 Å of its measured place, and every H within 0.19 Å. A measured place of H is often rough, above all where it was found with X-rays, which hardly see H and put it too near the atom that it is bonded to."], "notes_on_the_results": {"notes": ["DFT reaches this structure both by itself and after a learned potential has taken the relaxation's first steps. No distortion of lower symmetry was looked for, except any that an order of spins or orbitals brings, so the crystal may be unstable against one.", "The strongest bonds, judged by their lengths, form separate C₁₁H₉ON₅SF₂ groups, and the shortest contact between those is H–F at 2.34 Å. Between atoms other than H it is C–F at 3.00 Å.", "The NH₄F in the mixture lies 11 meV per atom below a measured form, which is in space group P6_3mc (COD 2107259).", "No moments survive from a start with parallel spins.", "The band gap is direct, at the zone-boundary point k = (0.5, 0, −0.5). The valence bands are as high at the zone-boundary point k = (0, 0.5, −0.5), to within 0.01 eV. Here k is in the reciprocal axes of the conventional cell.", "In our tests on crystals of molecules, so narrow a gap in r²SCAN+rVV10 was typically 25 to 40% narrower than HSE06's, which may itself be too narrow."]}, "run_times": {"relaxation_and_ground_state": ["The learned potential PET-MAD, first guess at the structure, which DFT may not use (58 atoms): 33 s on 4 vCPUs (Intel Xeon).", "r²SCAN+rVV10 single point, 2 runs (58 atoms, 18 k-points, spin-polarised): 11 to 20 s each on 16 vCPUs.", "r²SCAN+rVV10 relaxation, 4 runs (58 atoms): from 19 s (18 k-points, 2 steps) to 80 s (18 k-points, 17 steps) on 16 vCPUs (Intel Xeon), summing to 3.1 min.", "r²SCAN+rVV10 single point with band energies, 3 runs (58 atoms, 18 k-points): from 16 s (bands at 15 k-points) to 43 s (bands at 84 k-points) on 16 vCPUs, summing to 77 s.", "Together these used 80 vCPU-minutes."]}}